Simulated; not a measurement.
{"formula": "C15H17AuBrN5", "space_group": "P-1", "property": "Bader charges", "method": {"name": "r²SCAN+rVV10, with Bader's analysis of the density", "program": "our DFT code", "known_error": "In our tests on over 100 crystals, our DFT code's and VASP's mean charges of an element differed by 0.01 e in the median, and by about 0.3 e at most, in perchlorates, where our DFT code's match a calculation with all the electrons."}, "notes": ["Sites are numbered by element in the order of the structure's list, and are given only where an element's atoms differ by 0.05 e or more.", "A Bader charge is not an oxidation state: in a salt it's usually smaller, and in an alloy it also counts how the atoms share the space.", "Our own script averages the atoms' charges, and gives any maximum of the density on a bond between two like atoms of a non-metal or metalloid to those atoms.", "The values leave out spin–orbit coupling.", "The remaining notes are on the crystal's structure and ground state.", "In a crystal of molecules, the gap in r²SCAN+rVV10 was typically 35 to 45% narrower than by G₀W₀ in our tests."], "values": {"mean_charges_e": {"Au": 0.18, "C": 0.38, "N": -1.33, "H": 0.09, "Br": -0.78}, "charges_of_unlike_sites_e": {"C1": 0.37, "C2": 0.33, "C3": 0.41, "C4": 0.33, "C5": 0.91, "C6": -0.05, "C7": 0.35, "C8": 0.91, "C9": 0.58, "C10": 0.4, "C11": -0.05, "C12": 0.38, "C13": 0.3, "C14": 0.57, "C15": -0.05, "H1": 0.05, "H2": 0.07, "H3": 0.09, "H4": 0.16, "H5": 0.11, "H6": 0.12, "H7": 0.08, "H8": 0.1, "H9": 0.07, "H10": 0.06, "H11": 0.05, "H12": 0.14, "H13": 0.06, "H14": 0.06, "H15": 0.12, "H16": 0.11, "H17": 0.09}, "mean_basin_volumes_Å3": {"Au": 32.1, "C": 9.9, "N": 12.2, "H": 6.4, "Br": 43.6}}, "structure": {"cell": {"a": 8.06, "b": 10.839, "c": 11.255, "alpha": 114.53, "beta": 102.64, "gamma": 101.26}, "sites": [["Au", "2i", 0.2544, 0.4882, 0.0346], ["C", "2i", 0.1662, 0.1735, 0.6274], ["C", "2i", 0.1879, 0.4301, 0.7014], ["C", "2i", 0.1736, 0.0929, 0.6926], ["C", "2i", 0.1792, 0.8091, 0.1239], ["C", "2i", 0.2188, 0.3179, 0.8534], ["C", "2i", 0.2076, 0.7911, 0.9024], ["C", "2i", 0.2379, 0.1417, 0.9379], ["C", "2i", 0.2862, 0.6562, 0.2162], ["C", "2i", 0.2915, 0.8099, 0.0336], ["C", "2i", 0.2965, 0.8727, 0.3737], ["C", "2i", 0.312, 0.7982, 0.8212], ["C", "2i", 0.3562, 0.8049, 0.4437], ["C", "2i", 0.3922, 0.5633, 0.3772], ["C", "2i", 0.4353, 0.1644, -0.0032], ["C", "2i", 0.4944, 0.8199, 0.8712], ["N", "2i", 0.1942, 0.3106, 0.7279], ["N", "2i", 0.2034, 0.1825, 0.8299], ["N", "2i", 0.2539, 0.7799, 0.2351], ["N", "2i", 0.3484, 0.6726, 0.3454], ["N", "2i", 0.4665, 0.8326, 0.0837], ["H", "2i", 0.064, 0.4544, 0.7086], ["H", "2i", 0.0476, 0.728, 0.0587], ["H", "2i", 0.0642, 0.7722, 0.8641], ["H", "2i", 0.1462, 0.1489, 0.5209], ["H", "2i", 0.1594, 0.9137, 0.172], ["H", "2i", 0.1575, 0.9809, 0.6545], ["H", "2i", 0.1933, 0.4009, 0.5976], ["H", "2i", 0.1572, 0.0293, 0.8929], ["H", "2i", 0.1917, 0.2049, 0.0204], ["H", "2i", 0.3017, 0.5242, 0.7784], ["H", "2i", 0.2492, 0.7843, 0.7187], ["H", "2i", 0.2819, 0.9775, 0.4083], ["H", "2i", 0.2831, 0.5103, 0.3999], ["H", "2i", 0.409, 0.4828, 0.2867], ["H", "2i", 0.4089, 0.8399, 0.5531], ["H", "2i", 0.419, 0.1769, 0.1898], ["H", "2i", 0.484, 0.3865, 0.534], ["Br", "2i", 0.1777, 0.1888, 0.3168]], "relaxed_in": "r²SCAN+rVV10", "starting_structure": "a measured one from the Crystallography Open Database"}, "ground_state": {"method": "r²SCAN+rVV10", "program": "our DFT code", "energy_above_hull_meV_per_atom": 218, "magnetic_order": "none"}, "notes_on_the_results": {"notes": ["The basins leave out 5% of the cell, where the density is under 0.001 electrons per bohr³."]}, "run_times": {"this_property": ["Our DFT code, r²SCAN+rVV10 single point with Bader charges (78 atoms, 60 k-points): 2.0 min on 16 vCPUs (Intel Xeon)."]}}